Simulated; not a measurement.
{"formula": "Pd4AgAu2", "space_group": "P1", "property": "Mössbauer parameters", "of": {"nucleus": "197Au"}, "method": {"name": "r²SCAN", "program": "dft", "known_error": "Those of linear gold(I) were 11 to 38% too small, and those of square-planar gold(III) up to 1.9 mm/s off, most of all where the measured one is near zero."}, "notes": ["Spin–orbit coupling is left out, which can move the gradients at and beside Au. In our tests it moved some heavy elements' by next to nothing, and Bi's in Bi₂Se₃ by over half."], "caution": "Some of these results are doubtful; see the notes after them.", "structure": {"cell": {"a": 4.899, "b": 6.31, "c": 7.474, "alpha": 89.94, "beta": 89.78, "gamma": 104.91}, "sites": [["Pd", "1a", 0, 0, 0], ["Pd", "1a", 0.0015, 0.4986, 0.4995], ["Pd", "1a", 0.2884, 0.3651, 0.2147], ["Pd", "1a", 0.4307, 0.288, 0.5706], ["Pd", "1a", 0.4356, 0.788, 0.071], ["Pd", "1a", 0.7191, 0.6473, 0.7857], ["Pd", "1a", 0.8582, 0.075, 0.6423], ["Pd", "1a", 0.8631, 0.5768, 0.1417], ["Ag", "1a", 0.1455, 0.9311, 0.3542], ["Ag", "1a", 0.5756, 0.7131, 0.4282], ["Au", "1a", 0.1467, 0.4316, 0.8564], ["Au", "1a", 0.2844, 0.8594, 0.7129], ["Au", "1a", 0.5721, 0.2167, 0.9293], ["Au", "1a", 0.7191, 0.1508, 0.2866]], "relaxed_in": "r²SCAN", "starting_structure": "a calculated one from the Alexandria database"}, "values": {"sites": {"Au1": {"isomer_shift_mm_per_s": null, "quadrupole_splitting_mm_per_s": -0.08, "Vzz_1e21_V_per_m2": -0.72, "asymmetry": 0.19, "Vzz_axis": "at 12° to its shortest bond (to Au)"}, "Au2": {"isomer_shift_mm_per_s": null, "quadrupole_splitting_mm_per_s": 0.28, "Vzz_1e21_V_per_m2": 2.53, "asymmetry": 0.46, "Vzz_axis": "at 75° to its shortest bond (to Pd)"}, "Au3": {"isomer_shift_mm_per_s": null, "quadrupole_splitting_mm_per_s": -0.09, "Vzz_1e21_V_per_m2": -0.86, "asymmetry": 0.1, "Vzz_axis": "at 12° to its shortest bond (to Au)"}, "Au4": {"isomer_shift_mm_per_s": null, "quadrupole_splitting_mm_per_s": -0.32, "Vzz_1e21_V_per_m2": -2.97, "asymmetry": 0.38, "Vzz_axis": "at 31° to its shortest bond (to Pd)"}}}, "ground_state": {"method": "r²SCAN", "program": "dft", "energy_above_hull_meV_per_atom": 12, "magnetic_order": "none"}, "notes_on_the_results": {"notes": ["The parameters are for atoms at rest. Velocities are for the γ ray of 77.3 keV. The splitting has the sign of eQVzz, for the ground level's tabulated quadrupole moment Q of +547 mb (Stone, IAEA, INDC(NDS)-0833, 2021). A site's number counts its element's sites in the structure's order.", "At Au1 the isomer shift comes out as +0.47 mm/s.", "At Au1, a coarser mesh of k-points changes the quadrupole splitting by 0.01 mm/s.", "At Au2 the isomer shift comes out as +0.59 mm/s.", "At Au3 the isomer shift comes out as +0.32 mm/s.", "At Au3, a coarser mesh of k-points changes the quadrupole splitting by 0.01 mm/s.", "At Au4 the isomer shift comes out as +0.83 mm/s.", "By Löwdin's projections in the DFT code, Au2's d orbitals hold 9.74 electrons, and dxy + dx²−y² − (dxz + dyz)/2 − dz² is −0.01, with z along the axis of Vzz; Au3's d orbitals hold 9.73 electrons, and dxy + dx²−y² − (dxz + dyz)/2 − dz² is 0.00, with z along the axis of Vzz; Au4's d orbitals hold 9.74 electrons, and dxy + dx²−y² − (dxz + dyz)/2 − dz² is +0.02, with z along the axis of Vzz. These counts move charge from anions to cations, so they compare only between sites with like neighbours, and to about 0.03 electron. A positive imbalance makes Vzz more positive, but uneven p orbitals, which aren't counted, often outweigh it.", "The isomer shift is against a source in Pt, from the density at the nucleus by a straight line that is fitted to the measured shifts of 12 sites. It misses those by nearly a fifth of their range, so the shift isn't given as a value."]}, "run_times": {"this_property": ["r²SCAN single point with electric field gradients (14 atoms, 880 k-points): 3.1 min on 16 vCPUs (Intel Xeon).", "r²SCAN single point with electric field gradients on a coarser k-mesh as a check (14 atoms, 400 k-points): 91 s on 16 vCPUs (Intel Xeon).", "r²SCAN single point (14 atoms, 400 k-points): 2.6 min on 16 vCPUs (Intel Xeon).", "Together these used 1.9 vCPU-hours."]}}